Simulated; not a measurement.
{"formula": "C2H3CuN4S", "space_group": "P2_1/c", "property": "orbital make-up of the electronic states", "method": {"name": "r²SCAN+rVV10, with Löwdin's projections of the states", "program": "our DFT code", "known_error": "In our tests on 61 crystals, our DFT code and VASP agreed within 0.05 eV on a centre and 1 point on a share nine times in ten, but another choice of orbitals often changes a share by 10 to 60% of itself, and typically moves a centre by 0.1 eV, or by 0.3 for an early metal's d and 0.7 for a metal's p."}, "notes": ["Our DFT code projects the states on free atoms' orbitals, made orthogonal by Löwdin's method, and our own script averages over energy, so counts and shares are approximate.", "A shell's centre is the mean energy of the middle 80% of its filled states, over all its element's atoms, and its marks are the means around their 10% and 90% points. Its count includes its share of the bonds, so a formally empty shell has one too.", "Energies are from the valence-band top, and states are counted down to −12 eV. A shell may have gaps between its marks, so its centre is a mean and needn't be a level. Weight in a distant band can pull a mark far out, and the centre too.", "The shares of the highest filled and the lowest empty state are means over any states that are degenerate with them. Those within 0.3 eV can differ, since a flatter band nearby can outweigh that state.", "The rest of the states lies in shells that aren't named, such as most elements' outer s, or in no orbital, as between the atoms. Most metals' empty p shells aren't projected on, so their neighbours' counts and shares take in part of that weight.", "The remaining notes are on the crystal's structure and ground state.", "r²SCAN+rVV10 puts Cu's and Ag's filled d levels too high, so such a compound's gap is typically 0.6 to 1.1 eV too narrow, and can close."], "caution": "Some of these results are doubtful; see the notes after them.", "values": {"filled_shells": {"Cu 3d": {"electrons_per_atom": 9.7, "centre_eV": -1.13, "lower_mark_eV": -3.4, "upper_mark_eV": -0.2}, "C 2p": {"electrons_per_atom": 2.5, "centre_eV": -6.82, "lower_mark_eV": -9.7, "upper_mark_eV": -4.1}, "N 2p": {"electrons_per_atom": 2.9, "centre_eV": -6.16, "lower_mark_eV": -10.6, "upper_mark_eV": -3.0}, "H 1s": {"electrons_per_atom": 0.6, "centre_eV": -7.05, "lower_mark_eV": -10.2, "upper_mark_eV": -4.4}, "S 3p": {"electrons_per_atom": 4.4, "centre_eV": -3.78, "lower_mark_eV": -7.1, "upper_mark_eV": -0.5}}, "shares_within_0.3_eV_of_the_valence_band_top_percent": {"Cu 3d": 71, "S 3p": 13, "N 2p": 9, "C 2p": 1, "the rest": 6}, "shares_within_0.3_eV_of_the_conduction_band_bottom_percent": {"N 2p": 84, "C 2p": 3, "H 1s": 3, "Cu 3d": 2, "S 3p": 1, "the rest": 6}, "shares_of_the_highest_filled_state_percent": {"Cu 3d": 66, "S 3p": 15, "N 2p": 13, "C 2p": 1, "the rest": 5}, "shares_of_the_lowest_empty_state_percent": {"N 2p": 81, "H 1s": 4, "Cu 3d": 3, "C 2p": 3, "S 3p": 3, "the rest": 6}}, "structure": {"cell": {"a": 8.516, "b": 4.867, "c": 11.864, "beta": 113.51}, "sites": [["Cu", "4e", 0.0162, 0.0057, 0.3436], ["C", "4e", 0.2009, 0.498, 0.6498], ["C", "4e", 0.4381, 0.2397, 0.6164], ["N", "4e", 0.1067, 0.7169, 0.5932], ["N", "4e", 0.1546, 0.7161, 0.0005], ["N", "4e", 0.274, 0.6232, 0.4986], ["N", "4e", 0.3054, 0.0551, 0.091], ["H", "4e", 0.42, 0.1361, 0.5309], ["H", "4e", 0.4251, 0.0945, 0.6817], ["H", "4e", 0.4364, 0.662, 0.3468], ["S", "4e", 0.1938, 0.1953, 0.2693]], "relaxed_in": "r²SCAN+rVV10", "starting_structure": "a measured one from the Crystallography Open Database"}, "ground_state": {"method": "r²SCAN+rVV10", "program": "our DFT code", "energy_above_hull_meV_per_atom": 286, "magnetic_order": "none"}, "notes_on_the_results": {"notes": ["What a shell has below the lowest energy that is counted, as in the 2s bands of N, O and F, is left out, so its count can be short. That limit may run through a band here, so the marks and centres of N 2p and H 1s may depend on it.", "The remaining notes are on the crystal's structure and ground state.", "Its volume ends 6% smaller than in the measured structure from which it began. The calculation leaves out thermal and zero-point expansion."]}, "run_times": {"this_property": ["Our DFT code, r²SCAN+rVV10 single point with density of states (44 atoms, 45 k-points, 420-point k-mesh for the density of states): 66 s on 16 vCPUs (AMD EPYC)."]}}